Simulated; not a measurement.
{"material": "amorphous Hf₀.₈Al₀.₂O₁.₉ on InP", "family": "amorphous insulators on silicon, germanium and other cubic channels", "design": {"channel": "InP", "host": "Hf", "guest": "Al", "share": 0.2, "nitrogen": 0}, "what": "one periodic stack of amorphous Hf₀.₈Al₀.₂O₁.₉ and InP(001), with two interfaces", "formula": "Al10Hf40In48O107P40", "method": "A stack is periodic, with two abrupt interfaces on InP(001), and has no native oxide, interlayer, hydrogen or fixed charge. Both of the channel's faces end in In. The insulator has just enough extra anions to take the electrons of the faces' cut bonds. The insulator was melted and quenched between the faces by the learned potential PET-MAD, with every mass set to 25 u, under restraints that keep the channel whole, its back bonds free of anions, the anions apart and the film unpolarised. Then r²SCAN relaxed it for up to about eight steps at one k-point, with the channel's inner planes held, and lined up the two sides by the potentials at their atoms. The insulator's edges are medians over 6 cells of the glass alone, which PET-MAD quenched and r²SCAN relaxed. They are from PBE0 with 1/ε∞ of exact exchange, in one snapshot of PET-MAD's zero-point and 300 K vibrations. The channel's edges are HSE06's at r²SCAN's lattice, with the valence edge raised as spin–orbit coupling raises r²SCAN's. The code is our DFT code, but for the channel's lattice and spin–orbit shift and the glass's ε∞, which are VASP's.", "check_against_measurements": {"summary": "This method failed its check, against internal photoemission from one group on 12 channels and photoemission from seven groups on silicon. Between channels, a change in the insulator's conduction edge over the channel's valence edge was 0.68 eV off (root mean square), where 0.5 was allowed and predicting no change gives 0.70. A change of insulator was 0.69 eV off for electrons, against 0.64, and 0.87 for holes, against 0.92. Without silica, both were about twice as far off as predicting no change. Against internal photoemission, the conduction edges of insulators other than silica lay 0.5 eV too low on silicon, on average, and 0.5 eV too high on germanium. Barriers for holes were 0.7 eV too high on average, and Al₂O₃'s and HfO₂'s on silicon 0.9 to 2.3 eV too high. Nine of the alloy channels weren't compared, SiGe among them. The channel's gap, which the barrier for electrons subtracts, is unchecked, as are the density, the permittivity and the bonds.", "properties": {}}, "caveats": ["The potential feels no long-range field, and it sets where the ions near the interface end up, and so the interface's dipole. Melting eight pairs again in r²SCAN moved their mean barriers by up to 0.7 eV, and the standard errors leave that out.", "A stack has a gap if r²SCAN gives it over 0.3 eV at its one k-point. The others are averaged in, and the mean is unsound if they are the majority.", "By our own rule, a cell is partly crystallised if its cations' strongest Bragg peak is over half a perfect crystal's. Glassy ones have 0.15 to 0.4 of it, and some lie between.", "The hybrid's gaps of these glasses can miss those of real films by about 2 eV either way. Silica's is 9.9 eV against a measured 8.9 (Afanas'ev and Stesmans, 2000)."], "this_stack": {"electron_barrier_ev": 2.833, "hole_barrier_ev": 2.227, "r2scan_gap_at_one_k_point_ev": 1.498}, "mean_of_all_stacks": {"electron_barrier_ev": 2.784, "hole_barrier_ev": 2.277, "percent_with_a_gap": 100.0}, "partly_crystallised": false, "strongest_bragg_peak_of_the_cations": 0.198, "mean_atom_of_the_channel_faces": {"bonds_to_insulator_anions": 2.312, "bonds_to_insulator_cations": 0.062, "bonds_along_the_face": 0.0, "share_with_under_four_bonds": 0.0}, "largest_force_left_ev_angstrom": 0.036, "quench_ps": 13.8, "structure_from_learned_potential": {"lattice_angstrom": [[11.81, 0.0, 0.0], [0.0, 11.81, 0.0], [0.0, 0.0, 30.866]], "sites_fractional": [["In", 0.0117, 0.0041, 0.4784], ["In", 0.2286, 0.2305, 0.4747], ["In", 0.0162, 0.549, 0.4906], ["In", 0.2545, 0.7672, 0.4821], ["In", 0.5202, 0.011, 0.4775], ["In", 0.7334, 0.2553, 0.4814], ["In", 0.5202, 0.4992, 0.4803], ["In", 0.7365, 0.7422, 0.4676], ["P", 0.1109, 0.3855, 0.4386], ["P", 0.3758, 0.1217, 0.4307], ["P", 0.1267, 0.8748, 0.4294], ["P", 0.3748, 0.621, 0.4377], ["P", 0.6243, 0.3731, 0.4274], ["P", 0.8738, 0.1304, 0.4369], ["P", 0.6243, 0.8806, 0.4257], ["P", 0.8846, 0.6241, 0.4299], ["In", 0.9987, 0.2553, 0.3855], ["In", 0.2527, 0.9999, 0.3823], ["In", 0.0024, 0.7515, 0.3816], ["In", 0.248, 0.4973, 0.3869], ["In", 0.4951, 0.2473, 0.3822], ["In", 0.7563, 0.0057, 0.3826], ["In", 0.4933, 0.746, 0.384], ["In", 0.7533, 0.5006, 0.3824], ["P", 0.125, 0.125, 0.3348], ["P", 0.375, 0.375, 0.3348], ["P", 0.125, 0.625, 0.3348], ["P", 0.375, 0.875, 0.3348], ["P", 0.625, 0.125, 0.3348], ["P", 0.875, 0.375, 0.3348], ["P", 0.625, 0.625, 0.3348], ["P", 0.875, 0.875, 0.3348], ["In", 0.0, 0.0, 0.287], ["In", 0.25, 0.25, 0.287], ["In", 0.0, 0.5, 0.287], ["In", 0.25, 0.75, 0.287], ["In", 0.5, 0.0, 0.287], ["In", 0.75, 0.25, 0.287], ["In", 0.5, 0.5, 0.287], ["In", 0.75, 0.75, 0.287], ["P", 0.125, 0.375, 0.2391], ["P", 0.375, 0.125, 0.2391], ["P", 0.125, 0.875, 0.2391], ["P", 0.375, 0.625, 0.2391], ["P", 0.625, 0.375, 0.2391], ["P", 0.875, 0.125, 0.2391], ["P", 0.625, 0.875, 0.2391], ["P", 0.875, 0.625, 0.2391], ["In", 0.0, 0.25, 0.1913], ["In", 0.25, 0.0, 0.1913], ["In", 0.0, 0.75, 0.1913], ["In", 0.25, 0.5, 0.1913], ["In", 0.5, 0.25, 0.1913], ["In", 0.75, 0.0, 0.1913], ["In", 0.5, 0.75, 0.1913], ["In", 0.75, 0.5, 0.1913], ["P", 0.125, 0.125, 0.1435], ["P", 0.375, 0.375, 0.1435], ["P", 0.125, 0.625, 0.1435], ["P", 0.375, 0.875, 0.1435], ["P", 0.625, 0.125, 0.1435], ["P", 0.875, 0.375, 0.1435], ["P", 0.625, 0.625, 0.1435], ["P", 0.875, 0.875, 0.1435], ["In", 0.0087, 0.9904, 0.0957], ["In", 0.2583, 0.2407, 0.0975], ["In", 0.0045, 0.505, 0.094], ["In", 0.2498, 0.7432, 0.0931], ["In", 0.5069, 0.989, 0.0964], ["In", 0.7606, 0.2391, 0.0987], ["In", 0.4976, 0.504, 0.0974], ["In", 0.7578, 0.7429, 0.0928], ["P", 0.1412, 0.3741, 0.0531], ["P", 0.3792, 0.1107, 0.048], ["P", 0.1179, 0.8617, 0.0426], ["P", 0.3646, 0.6035, 0.0455], ["P", 0.6383, 0.379, 0.058], ["P", 0.875, 0.1075, 0.0505], ["P", 0.6206, 0.8584, 0.046], ["P", 0.8937, 0.6358, 0.0376], ["In", 0.0087, 0.2429, 0.016], ["In", 0.2679, 0.9676, 0.0013], ["In", 0.981, 0.7912, 0.9738], ["In", 0.2664, 0.4508, 0.9903], ["In", 0.5227, 0.2437, 0.0149], ["In", 0.729, 0.9984, 0.9984], ["In", 0.4896, 0.724, 0.999], ["In", 0.7928, 0.4649, 0.0094], ["O", 0.3881, 0.7951, 0.8032], ["Hf", 0.5784, 0.6849, 0.712], ["Hf", 0.4131, 0.8872, 0.5583], ["O", 0.0313, 0.9102, 0.5372], ["O", 0.2721, 0.1874, 0.8967], ["O", 0.8936, 0.9893, 0.8593], ["O", 0.2497, 0.2895, 0.6017], ["Hf", 0.3029, 0.0769, 0.8385], ["O", 0.5294, 0.413, 0.6311], ["Hf", 0.654, 0.3525, 0.5889], ["O", 0.107, 0.4796, 0.9566], ["O", 0.689, 0.4201, 0.957], ["O", 0.7347, 0.3827, 0.5307], ["Al", 0.659, 0.541, 0.9265], ["Hf", 0.7916, 0.9088, 0.9016], ["O", 0.1045, 0.5462, 0.6024], ["Al", 0.7516, 0.5329, 0.5375], ["O", 0.6704, 0.1683, 0.9861], ["O", 0.6372, 0.6801, 0.7794], ["Hf", 0.8974, 0.1691, 0.8497], ["O", 0.7231, 0.1985, 0.5871], ["O", 0.6139, 0.8958, 0.7708], ["Hf", 0.773, 0.8103, 0.775], ["Al", 0.6119, 0.1043, 0.5663], ["O", 0.2424, 0.8384, 0.5481], ["Hf", 0.74, 0.2623, 0.9357], ["O", 0.2801, 0.4448, 0.6711], ["Hf", 0.4272, 0.2512, 0.9134], ["Hf", 0.1617, 0.012, 0.5656], ["O", 0.3112, 0.5614, 0.9391], ["Hf", 0.606, 0.12, 0.8617], ["O", 0.1362, 0.7442, 0.9371], ["O", 0.7333, 0.7934, 0.8463], ["O", 0.3414, 0.9384, 0.8787], ["O", 0.648, 0.9046, 0.9412], ["O", 0.8417, 0.4207, 0.7116], ["O", 0.3458, 0.5061, 0.5877], ["Hf", 0.1901, 0.8743, 0.8954], ["O", 0.3297, 0.0285, 0.7767], ["O", 0.9681, 0.7568, 0.6023], ["O", 0.2812, 0.6087, 0.8592], ["Al", 0.925, 0.3052, 0.6902], ["O", 0.6408, 0.5332, 0.6933], ["Al", 0.6554, 0.9237, 0.6473], ["O", 0.0039, 0.0963, 0.8029], ["O", 0.7311, 0.1727, 0.8231], ["O", 0.5862, 0.0378, 0.621], ["O", 0.4607, 0.5621, 0.7421], ["O", 0.2147, 0.2159, 0.814], ["O", 0.1419, 0.8902, 0.6145], ["O", 0.3361, 0.3281, 0.5096], ["O", 0.3959, 0.3994, 0.8798], ["Hf", 0.4887, 0.9175, 0.918], ["Hf", 0.2897, 0.8649, 0.754], ["Hf", 0.405, 0.1858, 0.732], ["O", 0.0088, 0.5454, 0.7801], ["O", 0.8024, 0.5474, 0.8205], ["O", 0.1179, 0.8797, 0.7677], ["O", 0.1364, 0.1064, 0.5098], ["Hf", 0.1289, 0.7336, 0.5823], ["O", 0.4579, 0.6148, 0.6594], ["O", 0.4006, 0.3216, 0.972], ["Hf", 0.5065, 0.5764, 0.5959], ["O", 0.5983, 0.2681, 0.8996], ["Hf", 0.9575, 0.4584, 0.6034], ["O", 0.8701, 0.5851, 0.6467], ["O", 0.4202, 0.7782, 0.7212], ["O", 0.9258, 0.7606, 0.8041], ["Hf", 0.2054, 0.2786, 0.6624], ["O", 0.8819, 0.1774, 0.6622], ["O", 0.9905, 0.5532, 0.8902], ["O", 0.5189, 0.4431, 0.5464], ["O", 0.4732, 0.3362, 0.7401], ["O", 0.0275, 0.1926, 0.8918], ["Hf", 0.902, 0.1738, 0.5969], ["O", 0.539, 0.6075, 0.95], ["O", 0.1442, 0.0097, 0.8579], ["Hf", 0.119, 0.9848, 0.667], ["O", 0.1102, 0.2437, 0.9607], ["Al", 0.2415, 0.5367, 0.6267], ["O", 0.2441, 0.8809, 0.6914], ["O", 0.2464, 0.6879, 0.6304], ["O", 0.952, 0.9254, 0.6747], ["O", 0.1288, 0.6621, 0.5195], ["O", 0.8929, 0.337, 0.9755], ["O", 0.2368, 0.2337, 0.7289], ["O", 0.3293, 0.0512, 0.5708], ["Hf", 0.872, 0.6562, 0.8682], ["O", 0.9155, 0.7913, 0.9062], ["O", 0.9016, 0.5405, 0.5455], ["O", 0.0054, 0.7124, 0.7053], ["O", 0.0483, 0.0964, 0.7161], ["O", 0.7068, 0.9934, 0.6966], ["O", 0.0159, 0.3311, 0.7357], ["O", 0.6761, 0.5481, 0.5872], ["Hf", 0.5452, 0.7929, 0.8258], ["Hf", 0.4163, 0.0942, 0.6316], ["Hf", 0.013, 0.3599, 0.9191], ["O", 0.6204, 0.1469, 0.5088], ["Hf", 0.6392, 0.5188, 0.8117], ["O", 0.4881, 0.0885, 0.9238], ["O", 0.0375, 0.3477, 0.6521], ["O", 0.4874, 0.7567, 0.8878], ["Hf", 0.0899, 0.2062, 0.7656], ["O", 0.3956, 0.9217, 0.626], ["O", 0.0569, 0.0905, 0.6084], ["Hf", 0.3825, 0.3395, 0.5678], ["O", 0.4878, 0.6089, 0.8272], ["O", 0.1678, 0.0016, 0.9442], ["Hf", 0.0564, 0.6985, 0.7632], ["O", 0.225, 0.6923, 0.7581], ["O", 0.4589, 0.7351, 0.5839], ["O", 0.8027, 0.8062, 0.522], ["O", 0.7618, 0.7445, 0.7136], ["O", 0.4668, 0.0443, 0.6993], ["Al", 0.5888, 0.0089, 0.7323], ["O", 0.9579, 0.303, 0.8133], ["O", 0.5787, 0.1414, 0.7599], ["O", 0.665, 0.6011, 0.4989], ["O", 0.8659, 0.9294, 0.9638], ["O", 0.1432, 0.4088, 0.8788], ["O", 0.9563, 0.3146, 0.5705], ["Hf", 0.0148, 0.9263, 0.8168], ["O", 0.603, 0.5042, 0.876], ["Hf", 0.8758, 0.8806, 0.5677], ["O", 0.4458, 0.1746, 0.8446], ["O", 0.7909, 0.3871, 0.6291], ["O", 0.5016, 0.215, 0.5846], ["O", 0.1064, 0.7979, 0.8499], ["O", 0.3993, 0.2468, 0.67], ["Hf", 0.264, 0.3624, 0.8411], ["O", 0.7511, 0.1013, 0.9032], ["Hf", 0.8719, 0.0505, 0.7115], ["O", 0.5554, 0.9722, 0.5442], ["Hf", 0.3788, 0.7813, 0.6576], ["Al", 0.7696, 0.4931, 0.6702], ["O", 0.3937, 0.8638, 0.9701], ["O", 0.278, 0.4565, 0.791], ["O", 0.6997, 0.3776, 0.7836], ["Al", 0.1434, 0.1384, 0.9206], ["O", 0.8549, 0.0442, 0.5601], ["O", 0.8177, 0.1972, 0.7405], ["Hf", 0.4359, 0.5826, 0.8927], ["Hf", 0.1562, 0.5871, 0.9068], ["Al", 0.6973, 0.2301, 0.7709], ["O", 0.5711, 0.8083, 0.6653], ["O", 0.5723, 0.9534, 0.8574], ["Hf", 0.4539, 0.4413, 0.6905], ["O", 0.8675, 0.9473, 0.7655], ["O", 0.7756, 0.6208, 0.9172], ["O", 0.7752, 0.859, 0.6234], ["O", 0.2435, 0.1032, 0.6562], ["Hf", 0.3465, 0.6077, 0.7886], ["Hf", 0.897, 0.425, 0.776], ["O", 0.4023, 0.8706, 0.4932], ["O", 0.8559, 0.314, 0.8921], ["Hf", 0.8871, 0.7546, 0.6628]]}, "structure_after_r2scan": {"lattice_angstrom": [[11.81, 0.0, 0.0], [0.0, 11.81, 0.0], [0.0, 0.0, 30.866]], "sites_fractional": [["In", 0.006, 0.0097, 0.4778], ["In", 0.2253, 0.2373, 0.4733], ["In", 0.0107, 0.5577, 0.4909], ["In", 0.2499, 0.7757, 0.4813], ["In", 0.5172, 0.0167, 0.4758], ["In", 0.7306, 0.2628, 0.4821], ["In", 0.5163, 0.5047, 0.4786], ["In", 0.7345, 0.7501, 0.4651], ["P", 0.1061, 0.3916, 0.4381], ["P", 0.3721, 0.1272, 0.43], ["P", 0.1221, 0.8808, 0.4286], ["P", 0.3704, 0.6259, 0.4373], ["P", 0.6219, 0.3774, 0.4266], ["P", 0.8699, 0.136, 0.4366], ["P", 0.62, 0.8863, 0.4239], ["P", 0.8826, 0.6288, 0.429], ["In", 0.9988, 0.2563, 0.3856], ["In", 0.2528, 0.0009, 0.3823], ["In", 0.0036, 0.7529, 0.3812], ["In", 0.2477, 0.4981, 0.3871], ["In", 0.4961, 0.2487, 0.382], ["In", 0.7574, 0.0078, 0.3825], ["In", 0.492, 0.7458, 0.384], ["In", 0.7536, 0.5015, 0.3825], ["P", 0.125, 0.125, 0.3348], ["P", 0.375, 0.375, 0.3348], ["P", 0.125, 0.625, 0.3348], ["P", 0.375, 0.875, 0.3348], ["P", 0.625, 0.125, 0.3348], ["P", 0.875, 0.375, 0.3348], ["P", 0.625, 0.625, 0.3348], ["P", 0.875, 0.875, 0.3348], ["In", 0.0, 0.0, 0.287], ["In", 0.25, 0.25, 0.287], ["In", 0.0, 0.5, 0.287], ["In", 0.25, 0.75, 0.287], ["In", 0.5, 0.0, 0.287], ["In", 0.75, 0.25, 0.287], ["In", 0.5, 0.5, 0.287], ["In", 0.75, 0.75, 0.287], ["P", 0.125, 0.375, 0.2391], ["P", 0.375, 0.125, 0.2391], ["P", 0.125, 0.875, 0.2391], ["P", 0.375, 0.625, 0.2391], ["P", 0.625, 0.375, 0.2391], ["P", 0.875, 0.125, 0.2391], ["P", 0.625, 0.875, 0.2391], ["P", 0.875, 0.625, 0.2391], ["In", 0.0, 0.25, 0.1913], ["In", 0.25, 0.0, 0.1913], ["In", 0.0, 0.75, 0.1913], ["In", 0.25, 0.5, 0.1913], ["In", 0.5, 0.25, 0.1913], ["In", 0.75, 0.0, 0.1913], ["In", 0.5, 0.75, 0.1913], ["In", 0.75, 0.5, 0.1913], ["P", 0.125, 0.125, 0.1435], ["P", 0.375, 0.375, 0.1435], ["P", 0.125, 0.625, 0.1435], ["P", 0.375, 0.875, 0.1435], ["P", 0.625, 0.125, 0.1435], ["P", 0.875, 0.375, 0.1435], ["P", 0.625, 0.625, 0.1435], ["P", 0.875, 0.875, 0.1435], ["In", 0.0067, 0.9917, 0.0951], ["In", 0.2562, 0.243, 0.0971], ["In", 0.0028, 0.5065, 0.0934], ["In", 0.2471, 0.7456, 0.0926], ["In", 0.5052, 0.9905, 0.0957], ["In", 0.7577, 0.2418, 0.0983], ["In", 0.4962, 0.5058, 0.0971], ["In", 0.757, 0.7435, 0.0923], ["P", 0.1383, 0.3747, 0.0514], ["P", 0.3761, 0.1122, 0.0468], ["P", 0.1133, 0.8628, 0.0404], ["P", 0.3631, 0.6079, 0.045], ["P", 0.6353, 0.3804, 0.0565], ["P", 0.8703, 0.1081, 0.05], ["P", 0.62, 0.8613, 0.0447], ["P", 0.8943, 0.6394, 0.037], ["In", 0.0056, 0.2407, 0.015], ["In", 0.2627, 0.9713, 0.9995], ["In", 0.9813, 0.8086, 0.9685], ["In", 0.2628, 0.4599, 0.9902], ["In", 0.5179, 0.2459, 0.0134], ["In", 0.7253, 0.004, 0.9968], ["In", 0.4862, 0.7315, 0.9981], ["In", 0.7906, 0.469, 0.0095], ["O", 0.3818, 0.8063, 0.801], ["Hf", 0.5673, 0.7005, 0.7109], ["Hf", 0.4042, 0.8995, 0.5564], ["O", 0.0246, 0.9211, 0.537], ["O", 0.266, 0.2006, 0.8939], ["O", 0.882, 0.0041, 0.8538], ["O", 0.2372, 0.302, 0.5989], ["Hf", 0.2996, 0.0905, 0.8365], ["O", 0.5165, 0.4271, 0.6291], ["Hf", 0.6425, 0.3656, 0.5874], ["O", 0.1001, 0.4832, 0.9549], ["O", 0.6915, 0.4343, 0.9547], ["O", 0.7229, 0.3956, 0.5289], ["Al", 0.6603, 0.556, 0.9249], ["Hf", 0.785, 0.9251, 0.8981], ["O", 0.0933, 0.5595, 0.6002], ["Al", 0.7424, 0.5453, 0.5357], ["O", 0.6668, 0.1749, 0.9841], ["O", 0.6278, 0.6943, 0.7777], ["Hf", 0.8901, 0.1834, 0.8468], ["O", 0.7132, 0.2124, 0.5838], ["O", 0.6048, 0.9108, 0.7686], ["Hf", 0.7639, 0.8273, 0.773], ["Al", 0.6016, 0.1176, 0.5644], ["O", 0.2341, 0.8529, 0.5462], ["Hf", 0.7362, 0.273, 0.9355], ["O", 0.2679, 0.4576, 0.668], ["Hf", 0.4214, 0.2635, 0.9124], ["Hf", 0.154, 0.0278, 0.5652], ["O", 0.3094, 0.5664, 0.9385], ["Hf", 0.601, 0.1335, 0.8609], ["O", 0.1333, 0.7534, 0.9332], ["O", 0.7268, 0.8081, 0.8435], ["O", 0.3405, 0.9496, 0.8747], ["O", 0.6436, 0.9175, 0.9391], ["O", 0.8301, 0.4354, 0.7094], ["O", 0.3343, 0.5206, 0.585], ["Hf", 0.1913, 0.8797, 0.8914], ["O", 0.3218, 0.0406, 0.7748], ["O", 0.9575, 0.7719, 0.6006], ["O", 0.2765, 0.6264, 0.8597], ["Al", 0.9103, 0.3156, 0.6893], ["O", 0.6285, 0.5497, 0.6907], ["Al", 0.644, 0.9371, 0.6454], ["O", 0.0008, 0.1102, 0.8006], ["O", 0.7223, 0.1874, 0.8207], ["O", 0.5767, 0.052, 0.6188], ["O", 0.4458, 0.5786, 0.74], ["O", 0.2106, 0.2277, 0.8105], ["O", 0.1324, 0.9056, 0.6132], ["O", 0.3311, 0.3393, 0.5071], ["O", 0.3905, 0.4099, 0.8778], ["Hf", 0.4843, 0.9291, 0.9168], ["Hf", 0.2812, 0.877, 0.7524], ["Hf", 0.3952, 0.2005, 0.7293], ["O", 0.9986, 0.5617, 0.7743], ["O", 0.7961, 0.5639, 0.8172], ["O", 0.1068, 0.8995, 0.7625], ["O", 0.1308, 0.114, 0.5074], ["Hf", 0.1183, 0.7501, 0.5806], ["O", 0.4445, 0.6293, 0.6574], ["O", 0.3969, 0.3286, 0.9711], ["Hf", 0.4955, 0.5903, 0.5944], ["O", 0.5931, 0.2793, 0.8994], ["Hf", 0.9462, 0.472, 0.6026], ["O", 0.8587, 0.6001, 0.6449], ["O", 0.4114, 0.7947, 0.7191], ["O", 0.9196, 0.7781, 0.8009], ["Hf", 0.1917, 0.2909, 0.6595], ["O", 0.8671, 0.1912, 0.6592], ["O", 0.9952, 0.5851, 0.8822], ["O", 0.5086, 0.4562, 0.5447], ["O", 0.4608, 0.3515, 0.7376], ["O", 0.0232, 0.1993, 0.8875], ["Hf", 0.8928, 0.1888, 0.5944], ["O", 0.5384, 0.62, 0.9481], ["O", 0.1398, 0.0262, 0.86], ["Hf", 0.11, 0.9963, 0.667], ["O", 0.102, 0.2356, 0.9579], ["Al", 0.2302, 0.5515, 0.6242], ["O", 0.2364, 0.8934, 0.6895], ["O", 0.2356, 0.7023, 0.628], ["O", 0.9401, 0.9423, 0.6713], ["O", 0.1221, 0.674, 0.5181], ["O", 0.8886, 0.3375, 0.9754], ["O", 0.2264, 0.246, 0.7252], ["O", 0.3223, 0.0652, 0.5681], ["Hf", 0.8674, 0.6751, 0.8643], ["O", 0.9154, 0.8127, 0.9003], ["O", 0.892, 0.5532, 0.5439], ["O", 0.9994, 0.7327, 0.7017], ["O", 0.0368, 0.1148, 0.7126], ["O", 0.6955, 0.0077, 0.6941], ["O", 0.0062, 0.3458, 0.7329], ["O", 0.6645, 0.5632, 0.5844], ["Hf", 0.5377, 0.8059, 0.8245], ["Hf", 0.407, 0.1078, 0.6296], ["Hf", 0.0119, 0.3549, 0.9204], ["O", 0.6121, 0.156, 0.5064], ["Hf", 0.6331, 0.5325, 0.8106], ["O", 0.4797, 0.0998, 0.9221], ["O", 0.0228, 0.3588, 0.6498], ["O", 0.4819, 0.7685, 0.8862], ["Hf", 0.0818, 0.2218, 0.7629], ["O", 0.3865, 0.9349, 0.6235], ["O", 0.0462, 0.1076, 0.6062], ["Hf", 0.3713, 0.3537, 0.5661], ["O", 0.4804, 0.6185, 0.8258], ["O", 0.1669, 0.0024, 0.9418], ["Hf", 0.048, 0.715, 0.76], ["O", 0.2165, 0.7069, 0.7573], ["O", 0.4488, 0.7473, 0.5809], ["O", 0.7987, 0.8214, 0.5187], ["O", 0.7524, 0.7605, 0.7118], ["O", 0.4566, 0.0577, 0.6972], ["Al", 0.5784, 0.0236, 0.7304], ["O", 0.9484, 0.3169, 0.8103], ["O", 0.571, 0.1577, 0.7563], ["O", 0.6602, 0.6097, 0.495], ["O", 0.8623, 0.9427, 0.9599], ["O", 0.1327, 0.4172, 0.8774], ["O", 0.9436, 0.33, 0.5675], ["Hf", 0.0093, 0.9416, 0.8144], ["O", 0.6007, 0.5179, 0.8749], ["Hf", 0.8654, 0.8954, 0.5659], ["O", 0.4419, 0.1861, 0.8422], ["O", 0.7776, 0.4032, 0.6272], ["O", 0.4914, 0.229, 0.5822], ["O", 0.1101, 0.817, 0.8427], ["O", 0.3881, 0.2582, 0.6673], ["Hf", 0.2557, 0.3707, 0.8407], ["O", 0.7474, 0.1142, 0.901], ["Hf", 0.8607, 0.0646, 0.7083], ["O", 0.5477, 0.9829, 0.5426], ["Hf", 0.368, 0.796, 0.6558], ["Al", 0.7578, 0.5085, 0.6685], ["O", 0.3906, 0.8703, 0.968], ["O", 0.2666, 0.4698, 0.7919], ["O", 0.6904, 0.3924, 0.7814], ["Al", 0.1377, 0.1342, 0.9143], ["O", 0.8486, 0.0595, 0.5565], ["O", 0.8099, 0.2149, 0.7374], ["Hf", 0.4326, 0.5928, 0.8923], ["Hf", 0.1516, 0.5925, 0.9059], ["Al", 0.6892, 0.2449, 0.7687], ["O", 0.5609, 0.8207, 0.6628], ["O", 0.5701, 0.9662, 0.8562], ["Hf", 0.4411, 0.4581, 0.6886], ["O", 0.8573, 0.9637, 0.7624], ["O", 0.7753, 0.6379, 0.9145], ["O", 0.7634, 0.8738, 0.6209], ["O", 0.2316, 0.1145, 0.6527], ["Hf", 0.3366, 0.6203, 0.7889], ["Hf", 0.8881, 0.4402, 0.7733], ["O", 0.3972, 0.8785, 0.4909], ["O", 0.8539, 0.3227, 0.8916], ["Hf", 0.8762, 0.7694, 0.6609]]}, "definitions": "The barrier for holes is the channel's valence edge less the insulator's, and that for electrons is the insulator's conduction edge less the channel's. By our own rule, the glass's valence edge passes over one filled level for every 20 anions, which in oxides usually puts it 0.2 to 0.7 eV under the highest, and with nitrogen can put it further. Its conduction edge passes over up to as many empty levels that are spread over fewer than ten atoms.", "run_times": ["r²SCAN and HSE06 on the channel's crystal in our DFT code (8 atoms): 28 s on 16 vCPUs (AMD EPYC).", "melt, quench and vibrations of the glass with PET-MAD, 6 runs (116 atoms): 1,861 to 2,797 s each on 4 vCPUs (AMD EPYC).", "r²SCAN relaxation of the glass in our DFT code, 6 runs (116 atoms): 190 to 754 s each on 16 vCPUs (AMD EPYC, Intel Xeon).", "levels of the glass in our DFT code, once with HSE06 and twice with dielectric-dependent PBE0, 6 runs (116 atoms): 586 to 992 s each on 16 vCPUs (AMD EPYC, Intel Xeon).", "melt and quench of the insulator on the channel with PET-MAD, 10 runs (245 atoms): 903 to 2,531 s each on 16 vCPUs (AMD EPYC, Intel Xeon).", "r²SCAN relaxation of the stack in our DFT code, 10 runs (245 atoms): 271 to 1,148 s each on 16 vCPUs (AMD EPYC, Intel Xeon)."]}